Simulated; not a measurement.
{"formula": "Zr3TeCl7", "space_group": "P3m1", "property": "electric field gradients and quadrupole couplings", "method": {"name": "r²SCAN+rVV10", "program": "dft", "known_error": "In our tests on 74 crystals, none a known magnet or with a U, 83 quadrupole couplings lay typically 10% from the measured ones, but small ones can be far off, and in four salts with nearly degenerate d orbitals Fe's Mössbauer splittings were mostly 1.6 to 3 times too large."}, "notes": ["The gradients are for atoms at rest. Vzz is the tensor's principal value of largest size. A coupling is the size of eQVzz/h, for the isotope's tabulated quadrupole moment Q (Stone, IAEA, INDC(NDS)-0833, 2021). A site's number counts its element's sites in the structure's order.", "Spin–orbit coupling is left out, which can move the gradients at and beside Te. In our tests it moved some heavy elements' by next to nothing, and Bi's in Bi₂Se₃ by over half.", "The remaining notes are on the crystal's structure and ground state.", "Without a U, the gap in r²SCAN+rVV10 of a compound with moments on an open d shell can be several times too narrow.", "r²SCAN+rVV10 can choose the wrong magnetic order, or give one to a crystal that really has none."], "caution": "Some of these results are doubtful; see the notes after them.", "structure": {"cell": {"a": 7.306, "c": 6.601}, "sites": [["Zr", "3d", 0.1509, 0.8491, 0], ["Te", "1a", 0, 0, 0.3134], ["Cl", "1b", "1/3", "2/3", 0.7786], ["Cl", "3d", 0.4964, 0.5036, 0.2015], ["Cl", "3d", 0.8341, 0.1659, 0.7661]], "relaxed_in": "r²SCAN+rVV10", "starting_structure": "a calculated one from the Alexandria database"}, "values": {"sites": {"Zr": {"Vzz_1e21_V_per_m2": -2.55, "asymmetry": 0.17, "isotope": "91Zr", "quadrupole_coupling_size_MHz": 10.8, "highest_NQR_line_MHz": 3.23}, "Te": {"Vzz_1e21_V_per_m2": 3.56, "asymmetry": 0.04}, "Cl1": {"Vzz_1e21_V_per_m2": -1.87, "asymmetry": 0.09, "Vzz_axis": "along c", "isotope": "35Cl", "quadrupole_coupling_size_MHz": 3.7, "highest_NQR_line_MHz": 1.85}, "Cl2": {"Vzz_1e21_V_per_m2": -5.42, "asymmetry": 0.92, "Vzz_axis": "at 90° to its shortest bond (to Zr)", "isotope": "35Cl", "quadrupole_coupling_size_MHz": 10.7, "highest_NQR_line_MHz": 6.06}, "Cl3": {"Vzz_1e21_V_per_m2": -5.21, "asymmetry": 0.06, "Vzz_axis": "at 90° to its shortest bond (to Zr)", "isotope": "35Cl", "quadrupole_coupling_size_MHz": 10.3, "highest_NQR_line_MHz": 5.15}}}, "ground_state": {"method": "r²SCAN+rVV10", "program": "dft", "energy_above_hull_meV_per_atom": 5, "magnetic_order": "antiferromagnetic"}, "notes_on_the_results": {"notes": ["By Löwdin's projections, Cl1's p orbital along the axis of Vzz holds 1.84 electrons, and the two across it 1.80 each on average; Cl2's p orbital along the axis of Vzz holds 1.87 electrons, and the two across it 1.77 each on average; Cl3's p orbital along the axis of Vzz holds 1.85 electrons, and the two across it 1.76 each on average. These counts move charge from anions to cations, so they compare only between sites with like neighbours, and to about 0.03 electron. In our tests an imbalance of under 0.2 electron followed the gradient poorly.", "The gradients are those of the magnetic state, whose order, uneven filling of the orbitals or slight distortion can give a site a gradient or an asymmetry that the structure's symmetry forbids. Where it makes a site's atoms differ, the largest is given. Vzz runs from −2.55 to −2.42 at Zr. An NQR line leaves out the hyperfine field of that order, which would split it.", "Where the asymmetry is near 1, Vzz's sign and axis say little.", "The remaining notes are on the crystal's structure and ground state.", "In its magnetic order, a distortion shifts atoms by up to 0.01 Å, which is averaged out in the structure that is given."]}, "run_times": {"this_property": ["r²SCAN+rVV10 single point with electric field gradients (22 atoms, 72 k-points, spin-polarised): 51 s on 16 vCPUs (Intel Xeon).", "r²SCAN+rVV10 single point (22 atoms, 72 k-points, spin-polarised): 39 s on 16 vCPUs (AMD EPYC).", "Together these used 24 vCPU-minutes."]}}